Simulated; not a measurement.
{"series": "Dopants on 1.56% of the Al sites of AlP (3.8×10²⁰ cm⁻³)", "what_changes": "the dopant", "about": "These values are gathered from the members' own records, and the series may have further members that aren't given here. A pair of members is compared in the methods that have both. The methods disagree on it if two put it in opposite orders, each by more than any stated margin, and it's otherwise too close to tell if one is within that margin. Signs are counted likewise. A percentage is null where the mean size is within the margin. Agreement between methods doesn't show that they're right.", "quantities": [{"quantity": "free electrons for each dopant, with holes negative", "methods_and_checks": ["Plane-wave PAW calculations in VASP 6.6.1 (our patched build) of ordered supercells with the undoped lattice, on r²SCAN's structures (with rVV10 in a layered host), with no spin–orbit coupling. Our own script unfolds their bands onto the host's."], "members": [{"member": "Be", "HSE06": -1.0, "r²SCAN": -1.0, "TASK": -1.0, "LAK": -1.0}, {"member": "C", "note": "In r²SCAN, TASK and LAK it has a moment. In TASK and LAK other states lie between the host's edges, so the cell's own gap is narrower.", "r²SCAN": 0.0, "TASK": 0.0, "LAK": 0.0}, {"member": "Mg", "note": "In HSE06 its carriers are neither clearly free nor clearly bound. In HSE06 a band edge isn't well defined.", "r²SCAN": -1.0, "TASK": -1.0, "LAK": -1.0}, {"member": "Si", "HSE06": 1.0, "r²SCAN": 1.0, "TASK": 1.0, "LAK": 1.0}, {"member": "Zn", "r²SCAN": -1.0, "TASK": -1.0, "LAK": -1.0}, {"member": "Ge", "note": "In TASK it has a moment. In TASK and LAK its own states pin the Fermi level, so its carriers are a rough estimate, which is very sensitive to its bonds and the k-mesh. In r²SCAN its carriers are neither clearly free nor clearly bound.", "TASK": 0.23, "LAK": 0.36}, {"member": "Cd", "note": "In r²SCAN, TASK and LAK its carriers are neither clearly free nor clearly bound. In r²SCAN, TASK and LAK a band edge isn't well defined."}, {"member": "Sn", "HSE06": 1.0, "r²SCAN": 1.0, "TASK": 1.0, "LAK": 1.0}], "agreement": {"margin": 0.15, "all methods": {"on_each_member's_sign": {"agree": 6, "disagree": 0, "too_close_to_tell": 1}, "on_each_pair's_order": {"agree": 17, "disagree": 0, "too_close_to_tell": 4}}, "LAK against TASK": {"on_each_member's_sign": {"agree": 6, "disagree": 0, "too_close_to_tell": 1}, "on_each_pair's_order": {"agree": 17, "disagree": 0, "too_close_to_tell": 4}, "mean_difference": 0.0186, "mean_absolute_difference_as_percent_of_the_mean_size": 2.5, "mean_absolute_difference_in_changes_between_members_as_percent_of_their_mean_size": 3.5}, "r²SCAN against TASK": {"on_each_member's_sign": {"agree": 5, "disagree": 0, "too_close_to_tell": 1}, "on_each_pair's_order": {"agree": 11, "disagree": 0, "too_close_to_tell": 4}, "mean_difference": 0.0, "mean_absolute_difference_as_percent_of_the_mean_size": 0.0, "mean_absolute_difference_in_changes_between_members_as_percent_of_their_mean_size": 0.0}, "HSE06 against TASK": {"on_each_member's_sign": {"agree": 3, "disagree": 0}, "on_each_pair's_order": {"agree": 2, "disagree": 0, "too_close_to_tell": 1}, "mean_difference": 0.0, "mean_absolute_difference_as_percent_of_the_mean_size": 0.0, "mean_absolute_difference_in_changes_between_members_as_percent_of_their_mean_size": 0.0}}}, {"quantity": "the change in the gap between the host's band edges, at the undoped lattice, in eV", "methods_and_checks": ["Plane-wave PAW calculations in VASP 6.6.1 (our patched build) of ordered supercells with the undoped lattice, on r²SCAN's structures (with rVV10 in a layered host), with no spin–orbit coupling. Our own script unfolds their bands onto the host's. None of these functionals has the carriers' dynamical screening, which narrows a real doped crystal's gap, and only the hybrid has part of their exchange. The gap's narrowing by carriers missed our check: for Si in β-Ga₂O₃ and Zn in GaAs, HSE06 gave only about 12% of that inferred from measurements, and the meta-GGAs about 5%. For 11 isovalent dopants in tetrahedral hosts and In₂O₃, HSE06's change of gap, with the lattice free, always had the measured sign, and a median error of 0.02 eV, or 18% (15 to 34% in the meta-GGAs). It missed our check on the differences between one host's dopants. The array's shape matters. For 147 dopants in two shapes of cell, scaled to one concentration, r²SCAN's change of gap differed by a median of 0.012 eV (28% of it), and for one in ten by over 0.04 eV, or more than its own size. The edges are the host's own, at Γ and at X, and each is the mean of any states that the dopant splits, at one k-point of the cell. Its own states, a split-off one or another valley may lie further into the gap."], "members": [{"member": "Be", "HSE06": -0.037, "r²SCAN": -0.023, "TASK": -0.029, "LAK": -0.027}, {"member": "C", "note": "In r²SCAN, TASK and LAK it has a moment. In TASK and LAK other states lie between the host's edges, so the cell's own gap is narrower.", "r²SCAN": -0.018, "TASK": -0.026, "LAK": -0.024}, {"member": "Mg", "note": "In HSE06 its carriers are neither clearly free nor clearly bound. In HSE06 a band edge isn't well defined.", "r²SCAN": -0.042, "TASK": -0.043, "LAK": -0.047}, {"member": "Si", "HSE06": -0.04, "r²SCAN": -0.025, "TASK": -0.048, "LAK": -0.029}, {"member": "Zn", "r²SCAN": -0.06, "TASK": -0.068, "LAK": -0.07}, {"member": "Ge", "note": "In TASK it has a moment. In TASK and LAK its own states pin the Fermi level, so its carriers are a rough estimate, which is very sensitive to its bonds and the k-mesh. In r²SCAN its carriers are neither clearly free nor clearly bound.", "r²SCAN": -0.008, "TASK": -0.011, "LAK": -0.006}, {"member": "Cd", "note": "In r²SCAN, TASK and LAK its carriers are neither clearly free nor clearly bound. In r²SCAN, TASK and LAK a band edge isn't well defined."}, {"member": "Sn", "HSE06": -0.032, "r²SCAN": -0.015, "TASK": -0.03, "LAK": -0.015}], "agreement": {"margin": 0.01, "all methods": {"on_each_member's_sign": {"agree": 6, "disagree": 0, "too_close_to_tell": 1}, "on_each_pair's_order": {"agree": 12, "disagree": 0, "too_close_to_tell": 9}}, "TASK against r²SCAN": {"on_each_member's_sign": {"agree": 6, "disagree": 0, "too_close_to_tell": 1}, "on_each_pair's_order": {"agree": 12, "disagree": 0, "too_close_to_tell": 9}, "mean_difference": -0.00914, "mean_absolute_difference_as_percent_of_the_mean_size": 33.5, "mean_absolute_difference_in_changes_between_members_as_percent_of_their_mean_size": 42.4}, "LAK against r²SCAN": {"on_each_member's_sign": {"agree": 6, "disagree": 0, "too_close_to_tell": 1}, "on_each_pair's_order": {"agree": 13, "disagree": 0, "too_close_to_tell": 8}, "mean_difference": -0.00386, "mean_absolute_difference_as_percent_of_the_mean_size": 16.2, "mean_absolute_difference_in_changes_between_members_as_percent_of_their_mean_size": 22.6}, "HSE06 against r²SCAN": {"on_each_member's_sign": {"agree": 3, "disagree": 0}, "on_each_pair's_order": {"agree": 0, "disagree": 0, "too_close_to_tell": 3}, "mean_difference": -0.0153, "mean_absolute_difference_as_percent_of_the_mean_size": 73.0, "mean_absolute_difference_in_changes_between_members_as_percent_of_their_mean_size": null}}}, {"quantity": "the change in the gap once the lattice is free, in eV", "methods_and_checks": ["Plane-wave PAW calculations in VASP 6.6.1 (our patched build) of ordered supercells with the undoped lattice, on r²SCAN's structures (with rVV10 in a layered host), with no spin–orbit coupling. Our own script unfolds their bands onto the host's. None of these functionals has the carriers' dynamical screening, which narrows a real doped crystal's gap, and only the hybrid has part of their exchange. The gap's narrowing by carriers missed our check: for Si in β-Ga₂O₃ and Zn in GaAs, HSE06 gave only about 12% of that inferred from measurements, and the meta-GGAs about 5%. For 11 isovalent dopants in tetrahedral hosts and In₂O₃, HSE06's change of gap, with the lattice free, always had the measured sign, and a median error of 0.02 eV, or 18% (15 to 34% in the meta-GGAs). It missed our check on the differences between one host's dopants. The array's shape matters. For 147 dopants in two shapes of cell, scaled to one concentration, r²SCAN's change of gap differed by a median of 0.012 eV (28% of it), and for one in ten by over 0.04 eV, or more than its own size. The edges are the host's own, at Γ and at X, and each is the mean of any states that the dopant splits, at one k-point of the cell. Its own states, a split-off one or another valley may lie further into the gap. To that is added the undoped host's change of gap, in r²SCAN, under the strain that would free the doped cell."], "members": [{"member": "Be", "HSE06": -0.043, "r²SCAN": -0.03, "TASK": -0.036, "LAK": -0.034}, {"member": "C", "note": "In r²SCAN, TASK and LAK it has a moment. In TASK and LAK other states lie between the host's edges, so the cell's own gap is narrower.", "r²SCAN": -0.034, "TASK": -0.042, "LAK": -0.04}, {"member": "Mg", "note": "In HSE06 its carriers are neither clearly free nor clearly bound. In HSE06 a band edge isn't well defined.", "r²SCAN": -0.037, "TASK": -0.038, "LAK": -0.043}, {"member": "Si", "HSE06": -0.045, "r²SCAN": -0.03, "TASK": -0.054, "LAK": -0.034}, {"member": "Zn", "r²SCAN": -0.06, "TASK": -0.068, "LAK": -0.07}, {"member": "Ge", "note": "In TASK it has a moment. In TASK and LAK its own states pin the Fermi level, so its carriers are a rough estimate, which is very sensitive to its bonds and the k-mesh. In r²SCAN its carriers are neither clearly free nor clearly bound.", "r²SCAN": -0.009, "TASK": -0.012, "LAK": -0.007}, {"member": "Cd", "note": "In r²SCAN, TASK and LAK its carriers are neither clearly free nor clearly bound. In r²SCAN, TASK and LAK a band edge isn't well defined."}, {"member": "Sn", "HSE06": -0.028, "r²SCAN": -0.011, "TASK": -0.027, "LAK": -0.011}], "agreement": {"margin": 0.01, "all methods": {"on_each_member's_sign": {"agree": 6, "disagree": 0, "too_close_to_tell": 1}, "on_each_pair's_order": {"agree": 13, "disagree": 0, "too_close_to_tell": 8}}, "TASK against r²SCAN": {"on_each_member's_sign": {"agree": 6, "disagree": 0, "too_close_to_tell": 1}, "on_each_pair's_order": {"agree": 13, "disagree": 0, "too_close_to_tell": 8}, "mean_difference": -0.00943, "mean_absolute_difference_as_percent_of_the_mean_size": 31.3, "mean_absolute_difference_in_changes_between_members_as_percent_of_their_mean_size": 46.4}, "LAK against r²SCAN": {"on_each_member's_sign": {"agree": 6, "disagree": 0, "too_close_to_tell": 1}, "on_each_pair's_order": {"agree": 14, "disagree": 0, "too_close_to_tell": 7}, "mean_difference": -0.004, "mean_absolute_difference_as_percent_of_the_mean_size": 15.2, "mean_absolute_difference_in_changes_between_members_as_percent_of_their_mean_size": 23.9}, "HSE06 against r²SCAN": {"on_each_member's_sign": {"agree": 3, "disagree": 0}, "on_each_pair's_order": {"agree": 2, "disagree": 0, "too_close_to_tell": 1}, "mean_difference": -0.015, "mean_absolute_difference_as_percent_of_the_mean_size": 63.4, "mean_absolute_difference_in_changes_between_members_as_percent_of_their_mean_size": 21.1}}}, {"quantity": "the Fermi level's depth into the valence band, in eV", "methods_and_checks": ["Plane-wave PAW calculations in VASP 6.6.1 (our patched build) of ordered supercells with the undoped lattice, on r²SCAN's structures (with rVV10 in a layered host), with no spin–orbit coupling. Our own script unfolds their bands onto the host's. The rise of the absorption edge, or of the Fermi level over the valence edge, missed our check: for 10 donors in oxides and GaN, HSE06's was always above the measured one, by a median of 0.24 eV, or 82%, and the meta-GGAs' by 0.23 to 0.29 eV. It had the right order in 39 of the 41 pairs of one lab's samples that differ by over 0.05 eV. Between two shapes of cell, for 120 donors and acceptors in r²SCAN, the dopant's effect on the Fermi level differed by a median of 0.006 eV (2% of its depth), and for one in ten by over 0.04 eV (9%). Its effect on the mass differed by under 4% of the mass for nine in ten."], "members": [{"member": "Be", "HSE06": 0.086, "r²SCAN": 0.08, "TASK": 0.082, "LAK": 0.079}, {"member": "Mg", "note": "In HSE06 its carriers are neither clearly free nor clearly bound. In HSE06 a band edge isn't well defined.", "r²SCAN": 0.071, "TASK": 0.072, "LAK": 0.069}, {"member": "Zn", "r²SCAN": 0.077, "TASK": 0.078, "LAK": 0.074}], "agreement": {"margin": 0.03, "all methods": {"on_each_member's_sign": {"agree": 3, "disagree": 0}, "on_each_pair's_order": {"agree": 0, "disagree": 0, "too_close_to_tell": 3}}, "TASK against r²SCAN": {"on_each_member's_sign": {"agree": 3, "disagree": 0}, "on_each_pair's_order": {"agree": 0, "disagree": 0, "too_close_to_tell": 3}, "mean_difference": 0.00133, "mean_absolute_difference_as_percent_of_the_mean_size": 1.8, "mean_absolute_difference_in_changes_between_members_as_percent_of_their_mean_size": null}, "LAK against r²SCAN": {"on_each_member's_sign": {"agree": 3, "disagree": 0}, "on_each_pair's_order": {"agree": 0, "disagree": 0, "too_close_to_tell": 3}, "mean_difference": -0.002, "mean_absolute_difference_as_percent_of_the_mean_size": 2.6, "mean_absolute_difference_in_changes_between_members_as_percent_of_their_mean_size": null}}}, {"quantity": "the holes' optical mass, in free electron masses", "methods_and_checks": ["Plane-wave PAW calculations in VASP 6.6.1 (our patched build) of ordered supercells with the undoped lattice, on r²SCAN's structures (with rVV10 in a layered host), with no spin–orbit coupling. Our own script unfolds their bands onto the host's. The masses missed our check against measured plasma energies: for 10 pairs of host and dopant, HSE06's median error was 32%, and the meta-GGAs' 19 to 34%. In HSE06, Mo in In₂O₃ got no mass, and counts as a miss. P in Ge was within 1%, Sn in In₂O₃ about 10% too light, C in GaAs 45% too heavy, and Nb in SrTiO₃ 65% too light. Two labs' masses for Al in ZnO themselves differ by a factor of 1.8. Between two shapes of cell, for 120 donors and acceptors in r²SCAN, the dopant's effect on the Fermi level differed by a median of 0.006 eV (2% of its depth), and for one in ten by over 0.04 eV (9%). Its effect on the mass differed by under 4% of the mass for nine in ten."], "members": [{"member": "Be", "HSE06": 0.605, "r²SCAN": 0.634, "TASK": 0.631, "LAK": 0.674}, {"member": "Mg", "note": "In HSE06 its carriers are neither clearly free nor clearly bound. In HSE06 a band edge isn't well defined.", "r²SCAN": 0.719, "TASK": 0.714, "LAK": 0.782}, {"member": "Zn", "r²SCAN": 0.689, "TASK": 0.691, "LAK": 0.753}], "agreement": {"margin": 0.06, "all methods": {"on_each_member's_sign": {"agree": 3, "disagree": 0}, "on_each_pair's_order": {"agree": 1, "disagree": 0, "too_close_to_tell": 2}}, "TASK against r²SCAN": {"on_each_member's_sign": {"agree": 3, "disagree": 0}, "on_each_pair's_order": {"agree": 1, "disagree": 0, "too_close_to_tell": 2}, "mean_difference": -0.002, "mean_absolute_difference_as_percent_of_the_mean_size": 0.5, "mean_absolute_difference_in_changes_between_members_as_percent_of_their_mean_size": null}, "LAK against r²SCAN": {"on_each_member's_sign": {"agree": 3, "disagree": 0}, "on_each_pair's_order": {"agree": 1, "disagree": 0, "too_close_to_tell": 2}, "mean_difference": 0.0557, "mean_absolute_difference_as_percent_of_the_mean_size": 8.2, "mean_absolute_difference_in_changes_between_members_as_percent_of_their_mean_size": null}}}, {"quantity": "the holes' optical mass over that of the undoped host's rigid bands with as many, less one, in %", "methods_and_checks": ["Plane-wave PAW calculations in VASP 6.6.1 (our patched build) of ordered supercells with the undoped lattice, on r²SCAN's structures (with rVV10 in a layered host), with no spin–orbit coupling. Our own script unfolds their bands onto the host's. Between two shapes of cell, for 120 donors and acceptors in r²SCAN, the dopant's effect on the Fermi level differed by a median of 0.006 eV (2% of its depth), and for one in ten by over 0.04 eV (9%). Its effect on the mass differed by under 4% of the mass for nine in ten."], "members": [{"member": "Be", "HSE06": 2.0, "r²SCAN": 3.0, "TASK": 4.0, "LAK": 4.0}, {"member": "Mg", "note": "In HSE06 its carriers are neither clearly free nor clearly bound. In HSE06 a band edge isn't well defined.", "r²SCAN": 17.0, "TASK": 18.0, "LAK": 21.0}, {"member": "Zn", "r²SCAN": 12.0, "TASK": 14.0, "LAK": 16.0}], "agreement": {"margin": 8.0, "all methods": {"on_each_member's_sign": {"agree": 2, "disagree": 0, "too_close_to_tell": 1}, "on_each_pair's_order": {"agree": 2, "disagree": 0, "too_close_to_tell": 1}}, "TASK against r²SCAN": {"on_each_member's_sign": {"agree": 2, "disagree": 0, "too_close_to_tell": 1}, "on_each_pair's_order": {"agree": 2, "disagree": 0, "too_close_to_tell": 1}, "mean_difference": 1.33, "mean_absolute_difference_as_percent_of_the_mean_size": 12.5, "mean_absolute_difference_in_changes_between_members_as_percent_of_their_mean_size": 7.1}, "LAK against r²SCAN": {"on_each_member's_sign": {"agree": 2, "disagree": 0, "too_close_to_tell": 1}, "on_each_pair's_order": {"agree": 2, "disagree": 0, "too_close_to_tell": 1}, "mean_difference": 3.0, "mean_absolute_difference_as_percent_of_the_mean_size": 28.1, "mean_absolute_difference_in_changes_between_members_as_percent_of_their_mean_size": 21.4}}}, {"quantity": "the lattice's mean linear strain over the dopants' density, in Å³", "methods_and_checks": ["r²SCAN in VASP 6.6.1 (our patched build): the stress of an ordered supercell, relaxed at the undoped lattice, over the host's stiffness. Against measured lattices, for 17 dopants in Si, Ge, diamond, GaAs, GaSb and two oxides, the median error in the strain over the dopants' density was 0.25 Å³, or 9%, with every sign right, which passed our check. In those oxides, Nb's in SrTiO₃ was 1% too large, and Sn's in In₂O₃ 37% too small. It has no layered host."], "members": [{"member": "Be", "r²SCAN": -3.28}, {"member": "C", "note": "In r²SCAN, TASK and LAK it has a moment. In TASK and LAK other states lie between the host's edges, so the cell's own gap is narrower.", "r²SCAN": -7.69}, {"member": "Mg", "note": "In HSE06 its carriers are neither clearly free nor clearly bound. In HSE06 a band edge isn't well defined.", "r²SCAN": 2.38}, {"member": "Si", "r²SCAN": -2.59}, {"member": "Zn", "r²SCAN": -0.18}, {"member": "Ge", "note": "In TASK it has a moment. In TASK and LAK its own states pin the Fermi level, so its carriers are a rough estimate, which is very sensitive to its bonds and the k-mesh. In r²SCAN its carriers are neither clearly free nor clearly bound.", "r²SCAN": -0.41}, {"member": "Cd", "note": "In r²SCAN, TASK and LAK its carriers are neither clearly free nor clearly bound. In r²SCAN, TASK and LAK a band edge isn't well defined.", "r²SCAN": 2.86}, {"member": "Sn", "r²SCAN": 1.94}]}, {"quantity": "the Fermi level's depth into the conduction band, in eV", "methods_and_checks": ["Plane-wave PAW calculations in VASP 6.6.1 (our patched build) of ordered supercells with the undoped lattice, on r²SCAN's structures (with rVV10 in a layered host), with no spin–orbit coupling. Our own script unfolds their bands onto the host's. The rise of the absorption edge, or of the Fermi level over the valence edge, missed our check: for 10 donors in oxides and GaN, HSE06's was always above the measured one, by a median of 0.24 eV, or 82%, and the meta-GGAs' by 0.23 to 0.29 eV. It had the right order in 39 of the 41 pairs of one lab's samples that differ by over 0.05 eV. Between two shapes of cell, for 120 donors and acceptors in r²SCAN, the dopant's effect on the Fermi level differed by a median of 0.006 eV (2% of its depth), and for one in ten by over 0.04 eV (9%). Its effect on the mass differed by under 4% of the mass for nine in ten."], "members": [{"member": "Si", "HSE06": 0.232, "r²SCAN": 0.22, "TASK": 0.229, "LAK": 0.195}, {"member": "Ge", "note": "In TASK it has a moment. In TASK and LAK its own states pin the Fermi level, so its carriers are a rough estimate, which is very sensitive to its bonds and the k-mesh. In r²SCAN its carriers are neither clearly free nor clearly bound.", "TASK": 0.092, "LAK": 0.107}, {"member": "Sn", "HSE06": 0.237, "r²SCAN": 0.225, "TASK": 0.23, "LAK": 0.202}], "agreement": {"margin": 0.03, "all methods": {"on_each_member's_sign": {"agree": 3, "disagree": 0}, "on_each_pair's_order": {"agree": 2, "disagree": 0, "too_close_to_tell": 1}}, "LAK against TASK": {"on_each_member's_sign": {"agree": 3, "disagree": 0}, "on_each_pair's_order": {"agree": 2, "disagree": 0, "too_close_to_tell": 1}, "mean_difference": -0.0157, "mean_absolute_difference_as_percent_of_the_mean_size": 14.0, "mean_absolute_difference_in_changes_between_members_as_percent_of_their_mean_size": 35.5}, "HSE06 against TASK": {"on_each_member's_sign": {"agree": 2, "disagree": 0}, "on_each_pair's_order": {"agree": 0, "disagree": 0, "too_close_to_tell": 1}, "mean_difference": 0.005, "mean_absolute_difference_as_percent_of_the_mean_size": 2.2, "mean_absolute_difference_in_changes_between_members_as_percent_of_their_mean_size": null}, "r²SCAN against TASK": {"on_each_member's_sign": {"agree": 2, "disagree": 0}, "on_each_pair's_order": {"agree": 0, "disagree": 0, "too_close_to_tell": 1}, "mean_difference": -0.007, "mean_absolute_difference_as_percent_of_the_mean_size": 3.1, "mean_absolute_difference_in_changes_between_members_as_percent_of_their_mean_size": null}}}, {"quantity": "the electrons' optical mass, in free electron masses", "methods_and_checks": ["Plane-wave PAW calculations in VASP 6.6.1 (our patched build) of ordered supercells with the undoped lattice, on r²SCAN's structures (with rVV10 in a layered host), with no spin–orbit coupling. Our own script unfolds their bands onto the host's. The masses missed our check against measured plasma energies: for 10 pairs of host and dopant, HSE06's median error was 32%, and the meta-GGAs' 19 to 34%. In HSE06, Mo in In₂O₃ got no mass, and counts as a miss. P in Ge was within 1%, Sn in In₂O₃ about 10% too light, C in GaAs 45% too heavy, and Nb in SrTiO₃ 65% too light. Two labs' masses for Al in ZnO themselves differ by a factor of 1.8. Between two shapes of cell, for 120 donors and acceptors in r²SCAN, the dopant's effect on the Fermi level differed by a median of 0.006 eV (2% of its depth), and for one in ten by over 0.04 eV (9%). Its effect on the mass differed by under 4% of the mass for nine in ten."], "members": [{"member": "Si", "HSE06": 0.379, "r²SCAN": 0.398, "TASK": 0.385, "LAK": 0.437}, {"member": "Ge", "note": "In TASK it has a moment. In TASK and LAK its own states pin the Fermi level, so its carriers are a rough estimate, which is very sensitive to its bonds and the k-mesh. In r²SCAN its carriers are neither clearly free nor clearly bound.", "LAK": 0.403}, {"member": "Sn", "HSE06": 0.375, "r²SCAN": 0.394, "TASK": 0.396, "LAK": 0.432}], "agreement": {"margin": 0.03, "all methods": {"on_each_member's_sign": {"agree": 2, "disagree": 0}, "on_each_pair's_order": {"agree": 0, "disagree": 0, "too_close_to_tell": 1}}, "HSE06 against LAK": {"on_each_member's_sign": {"agree": 2, "disagree": 0}, "on_each_pair's_order": {"agree": 0, "disagree": 0, "too_close_to_tell": 1}, "mean_difference": -0.0575, "mean_absolute_difference_as_percent_of_the_mean_size": 13.2, "mean_absolute_difference_in_changes_between_members_as_percent_of_their_mean_size": null}, "r²SCAN against LAK": {"on_each_member's_sign": {"agree": 2, "disagree": 0}, "on_each_pair's_order": {"agree": 0, "disagree": 0, "too_close_to_tell": 1}, "mean_difference": -0.0385, "mean_absolute_difference_as_percent_of_the_mean_size": 8.9, "mean_absolute_difference_in_changes_between_members_as_percent_of_their_mean_size": null}, "TASK against LAK": {"on_each_member's_sign": {"agree": 2, "disagree": 0}, "on_each_pair's_order": {"agree": 0, "disagree": 0, "too_close_to_tell": 1}, "mean_difference": -0.044, "mean_absolute_difference_as_percent_of_the_mean_size": 10.1, "mean_absolute_difference_in_changes_between_members_as_percent_of_their_mean_size": null}}}, {"quantity": "the electrons' optical mass over that of the undoped host's rigid bands with as many, less one, in %", "methods_and_checks": ["Plane-wave PAW calculations in VASP 6.6.1 (our patched build) of ordered supercells with the undoped lattice, on r²SCAN's structures (with rVV10 in a layered host), with no spin–orbit coupling. Our own script unfolds their bands onto the host's. Between two shapes of cell, for 120 donors and acceptors in r²SCAN, the dopant's effect on the Fermi level differed by a median of 0.006 eV (2% of its depth), and for one in ten by over 0.04 eV (9%). Its effect on the mass differed by under 4% of the mass for nine in ten."], "members": [{"member": "Si", "HSE06": 2.0, "r²SCAN": 3.0, "TASK": 4.0, "LAK": 5.0}, {"member": "Ge", "note": "In TASK it has a moment. In TASK and LAK its own states pin the Fermi level, so its carriers are a rough estimate, which is very sensitive to its bonds and the k-mesh. In r²SCAN its carriers are neither clearly free nor clearly bound.", "LAK": 6.0}, {"member": "Sn", "HSE06": 1.0, "r²SCAN": 2.0, "TASK": 6.0, "LAK": 4.0}], "agreement": {"margin": 8.0, "all methods": {"on_each_member's_sign": {"agree": 0, "disagree": 0, "too_close_to_tell": 2}, "on_each_pair's_order": {"agree": 0, "disagree": 0, "too_close_to_tell": 1}}, "HSE06 against LAK": {"on_each_member's_sign": {"agree": 0, "disagree": 0, "too_close_to_tell": 2}, "on_each_pair's_order": {"agree": 0, "disagree": 0, "too_close_to_tell": 1}, "mean_difference": -3.0, "mean_absolute_difference_as_percent_of_the_mean_size": null, "mean_absolute_difference_in_changes_between_members_as_percent_of_their_mean_size": null}, "r²SCAN against LAK": {"on_each_member's_sign": {"agree": 0, "disagree": 0, "too_close_to_tell": 2}, "on_each_pair's_order": {"agree": 0, "disagree": 0, "too_close_to_tell": 1}, "mean_difference": -2.0, "mean_absolute_difference_as_percent_of_the_mean_size": null, "mean_absolute_difference_in_changes_between_members_as_percent_of_their_mean_size": null}, "TASK against LAK": {"on_each_member's_sign": {"agree": 0, "disagree": 0, "too_close_to_tell": 2}, "on_each_pair's_order": {"agree": 0, "disagree": 0, "too_close_to_tell": 1}, "mean_difference": 0.5, "mean_absolute_difference_as_percent_of_the_mean_size": null, "mean_absolute_difference_in_changes_between_members_as_percent_of_their_mean_size": null}}}]}